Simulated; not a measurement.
{"formula": "Nb8Fe2PdSb4", "space_group": "I-42m", "property": "magnetic ground state among collinear orders", "method": {"name": "r²SCAN", "program": "dft", "known_error": "On metals of V to Ni other than oxides and halides in our tests, it told rightly whether a magnet has a net moment or is an antiferromagnet in 82 of 96, made strong magnets' net moments 14% too large on average, and gave moments to 13 of 22 that have no magnetic order. Its competing phases and elements may have used any of our builds. Put on one zero, their energies agreed within 0.13 meV per atom in nine of ten, but about one magnetic run in fifty ended in another state."}, "notes": ["The moments are spins alone, and a site's is that within a sphere whose radius is about 0.4 of its atom's shortest bond.", "The values with spin–orbit coupling rest on a further run, with no atom moved and the spins started along c. All the others leave it out.", "r²SCAN puts the magnetic metals Cr, Fe and Co too low in energy beside many of their compounds, so one that has been made can seem unstable, most of all where that element is among its competing phases.", "Plain r²SCAN's moments in the antiferromagnetic metals that we tested were about right where the measured ones are large, but 1 to 2 μB too high where those are about 2 μB or less. Plain r²SCAN also gives moments, small or large, to many metals that have no magnetic order."], "caution": "Some of these results are doubtful; see the notes after them.", "structure": {"cell": {"a": 10.552, "c": 4.961}, "sites": [["Nb", "16j", 0.0819, 0.2944, 0.2432], ["Fe", "4c", 0, 0.5, 0], ["Pd", "2a", 0, 0, 0], ["Sb", "8i", 0.1508, 0.1508, 0.7255]], "relaxed_in": "r²SCAN", "starting_structure": "a calculated one from the Alexandria database"}, "values": {"magnetic_order": "antiferromagnetic", "kind_of_order_is_decided_in_this_method": true, "net_moment_μB_per_formula_unit": 0.0, "site_moments_μB": {"Fe": [2.47, -2.47]}, "with_spin_orbit": {"sizes_of_spin_moments_μB": {"Fe": 2.46}}, "without_it_on_the_same_k_points": {"sizes_of_spin_moments_μB": {"Fe": 2.47}}, "list_of_orders": [{"order": "parallel spins", "energy_meV_per_magnetic_atom": 0}, {"order": "spins opposed in none of the Fe–Fe pairs at 2.45 Å and 1/4 at 7.49 Å", "energy_meV_per_magnetic_atom": 2.2}, {"order": "spins opposed in none of the Fe–Fe pairs at 2.45 Å and half at 7.49 Å", "energy_meV_per_magnetic_atom": 3.0}, {"order": "the ground state's order (spins opposed in all of the Fe–Fe pairs at 2.45 Å and all at 7.49 Å)", "energy_meV_per_magnetic_atom": 6.2}]}, "ground_state": {"method": "r²SCAN", "program": "dft", "energy_above_hull_meV_per_atom": 56}, "notes_on_the_results": {"notes": ["By their coarse meshes of k-points, the list's energies can be several meV off.", "Spins are opposed in all of the Fe–Fe pairs at 2.48 Å. The spins form alternating (101) layers, 2.2 Å apart.", "This is the lowest state found from 14 collinear starts. The list's distances and energies, per Fe, are from rougher runs with fewer k-points, on the structure relaxed from parallel spins. With the two compared states relaxed and with the full k-points, this state lies 12.7 meV per Fe below parallel spins. The list leaves out further states, from +15.1 up.", "This order ends lower than in the list, after a relaxation that strains the crystal by up to 1.4%."]}}